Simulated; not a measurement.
{"formula": "Eu4MgTi3O12", "space_group": "P-1", "property": "relaxed structure and formation energy", "method": {"name": "r²SCAN", "program": "dft", "known_error": "On oxides and halides in our tests, it missed measured formation enthalpies by 0.07 eV per atom and volumes by 1% on average. Its competing phases and elements may have used any of our builds. Put on one zero, their energies agreed within 0.13 meV per atom in nine of ten, but about one magnetic run in fifty ended in another state."}, "notes": ["A learned potential took the relaxation's first steps, and DFT finished it. No distortion of lower symmetry was looked for, except any that an order of spins or orbitals brings, so the crystal may be unstable against one.", "The hull is built from a list of measured and predicted phases of these elements, in the same method. Most of those were relaxed by a learned potential and then loosely by DFT, which in a few left the potential's cell as it was.", "In our tests the cohesive energies of 22 transition metals missed by 0.4 eV per atom on average, and a compound carries its elements' errors in proportion.", "The states at the Fermi level are averaged over about 0.1 eV.", "A label such as Eu1 counts that element's sites, in the structure's order.", "Our list of phases has no other structure of this formula, so none was compared.", "r²SCAN can make the volume of a compound of divalent Eu 5% too small. It also binds trivalent Eu too weakly, by about 0.6 eV for each Eu atom beyond its usual error, in our test against measurement.", "r²SCAN can choose the wrong magnetic order in a metal."], "caution": "Some of these results are doubtful; see the notes after them.", "structure": {"cell": {"a": 5.469, "b": 5.529, "c": 7.772, "alpha": 89.98, "beta": 89.94, "gamma": 89.91}, "sites": [["Eu", "2i", 0.0083, 0.5402, 0.7593], ["Eu", "2i", 0.4954, 0.0342, 0.7586], ["Mg", "1a", 0, 0, 0], ["Ti", "1b", 0, 0, 0.5], ["Ti", "1e", 0.5, 0.5, 0], ["Ti", "1h", 0.5, 0.5, 0.5], ["O", "2i", 0.0719, 0.0167, 0.2604], ["O", "2i", 0.2177, 0.2981, 0.9643], ["O", "2i", 0.2157, 0.2886, 0.5394], ["O", "2i", 0.2883, 0.7847, 0.5386], ["O", "2i", 0.2984, 0.783, 0.9638], ["O", "2i", 0.428, 0.5151, 0.2541]], "relaxed_in": "r²SCAN", "before_relaxation": {"source": "a guess, made by putting other elements into another crystal's structure, and relaxing or resizing it with learned potentials", "space_group": "P-1", "cell": {"a": 5.468, "b": 5.555, "c": 7.759, "alpha": 89.95, "beta": 89.94, "gamma": 89.91}, "sites": [["Eu", "2i", 0.0092, 0.5439, 0.7587], ["Eu", "2i", 0.4933, 0.038, 0.7576], ["Mg", "1a", 0, 0, 0], ["Ti", "1b", 0, 0, 0.5], ["Ti", "1e", 0.5, 0.5, 0], ["Ti", "1h", 0.5, 0.5, 0.5], ["O", "2i", 0.076, 0.0178, 0.2594], ["O", "2i", 0.2151, 0.2998, 0.9628], ["O", "2i", 0.2174, 0.2864, 0.5425], ["O", "2i", 0.2859, 0.7826, 0.5419], ["O", "2i", 0.3002, 0.7847, 0.9618], ["O", "2i", 0.4237, 0.5169, 0.2534]]}}, "values": {"formation_energy_eV_per_atom": -3.401, "energy_above_hull_meV_per_atom": 0, "cohesive_energy_eV_per_atom": 6.33, "band_gap_eV": 0.0, "states_at_fermi_level_per_eV_per_atom": 1.01, "unenhanced_sommerfeld_coefficient_mJ_per_K2_per_mol_of_atoms": 2.39, "density_g_per_cm3": 6.84, "volume_Å3_per_atom": 11.75, "magnetic_order": "ferromagnetic", "kind_of_order_is_decided_in_this_method": false, "net_moment_μB_per_formula_unit": 26.0, "dimensions_of_bonding": 3, "is_polar": false, "nearest_neighbours_Å": {"Ti–O": 1.91, "Mg–O": 2.04, "Eu–O": 2.37}, "neighbours": {"Eu1 and Eu2": "10 O at 2.37 to 3.12 Å [more O from 3.24 Å]", "Mg": "6 O (2 at 2.04, 2 at 2.05 and 2 at 2.06 Å) [MgO₆ octahedron]", "Ti1, Ti2 and Ti3": "6 O at 1.91 to 2.02 Å [TiO₆ octahedron]", "O1": "1 Ti at 1.91 Å, 1 Mg at 2.06 Å and 4 Eu (2 at 2.39 to 2.49 and 2 at 3.11 to 3.12 Å)", "O2 and O5": "1 Ti at 1.93 Å, 1 Mg at 2.04 to 2.05 Å and 3 Eu at 2.37 to 2.64 Å", "O3 and O4": "2 Ti at 1.97 to 2.01 Å (156° apart) and 3 Eu at 2.47 to 2.79 Å", "O6": "2 Ti at 1.95 and 2.02 Å (157° apart) and 4 Eu (2 at 2.41 to 2.53 and 2 at 3.07 to 3.10 Å)"}, "shortest_distances_of_other_pairs_Å": {"Eu–Mg": 3.16, "Eu–Ti": 3.19, "Eu–Eu": 3.77, "Mg–Ti": 3.89, "Ti–Ti": 3.89}, "lowest_mixture_of_other_formulas": [{"formula": "Eu7Ti6O21", "space_group": "P-1", "share_of_atoms": 0.567, "formation_energy_eV_per_atom": -3.414, "structure_is_by_analogy": true}, {"formula": "Eu3TiO6", "space_group": "Cmc2_1", "share_of_atoms": 0.167, "formation_energy_eV_per_atom": -3.351, "structure_is_by_analogy": true}, {"formula": "EuTiO3", "space_group": "I4/mcm", "share_of_atoms": 0.167, "formation_energy_eV_per_atom": -3.466, "structure_is_from": "the Materials Project"}, {"formula": "MgO", "space_group": "Fm-3m", "share_of_atoms": 0.1, "formation_energy_eV_per_atom": -2.973, "structure_is_from": "the Materials Project"}], "energy_above_that_mixture_meV_per_atom": -33}, "notes_on_the_results": {"notes": ["Through its 10 O, each Eu shares faces with 2 Eu, 1 Mg and 3 Ti, edges with 4 Eu, 1 Mg and 3 Ti, and corners with 8 Eu. Through its 6 O, Mg shares faces with 4 Eu, edges with 4 Eu, and corners with 6 Ti. Through its 6 O, Ti1 shares faces with 4 Eu, edges with 4 Eu, and corners with 2 Mg and 4 Ti (Ti–O–Ti 156°). Through its 6 O, Ti2 shares faces with 4 Eu, edges with 4 Eu, and corners with 4 Mg and 2 Ti (Ti–O–Ti 157°). Through its 6 O, Ti3 shares faces with 4 Eu, edges with 4 Eu, and corners with 6 Ti (Ti–O–Ti 156 to 157°).", "The formation energy is relative to distorted bcc Eu (antiferromagnetic in r²SCAN), hcp Mg, ω-Ti (lower in r²SCAN than its usual form) and O₂ molecules.", "The relaxed crystal is itself among the listed phases, one built by analogy with a form of La₄MgTi₃O₁₂.", "Its Eu has a moment of about 6 μB, which marks it as trivalent, or nearly so. The real trivalent ion has no moment in its ground state, since its orbital moment, which is left out here, cancels its spin. r²SCAN also puts its one empty majority-spin 4f level at or just above the Fermi level, which closes any real gap or makes it far too narrow.", "The magnetic order is undecided, since the lowest states are too close to rank with confidence.", "It has no gap, as the valence and conduction bands overlap, by at least 0.08 eV. r²SCAN puts europium's filled 4f states too high, which often closes a gap, and then makes its magnetic order unreliable. In that functional the crystal's electrons nearly fill whole bands, so the real one may well be a semiconductor."]}, "run_times": {"relaxation_and_ground_state": ["The learned potential PET-OMat, first guess at the structure, which DFT may not use (20 atoms): 9 s on 4 vCPUs (AMD EPYC).", "r²SCAN single point, 19 runs (spin-polarised): from 7 s (20 atoms, 36 k-points) to 81 s (20 atoms, 378 k-points) on 16 vCPUs, summing to 8.5 min.", "r²SCAN relaxation (20 atoms, 168 k-points, spin-polarised, 5 steps): 68 s on 16 vCPUs (Intel Xeon).", "r²SCAN single point with band energies, 3 runs (20 atoms, 378 k-points, spin-polarised): from 51 s to 2.6 min (both of those: bands at 227 k-points) on 16 vCPUs, summing to 5.1 min.", "Together these used 3.9 vCPU-hours."]}}